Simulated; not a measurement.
{"material": "amorphous Hf₇₄Al₁₉Si₇ oxide", "nominal_atomic_percent": {"Al": 6.54, "Hf": 25.47, "O": 65.58, "Si": 2.41}, "how_its_cells_were_made": "The learned potential PET-MAD-S 1.6 cooled 6 melts of about 99 atoms (starting temperature 4100 to 4500 K) at 91 to 99 K/ps, with its pressure corrected to DFT's, to 45% of their starting temperature, and then to 300 K in a few ps. VASP, in r²SCAN+rVV10 without spin, then relaxed each glass's atoms and volume at 0 K. Springs kept the hot anions from pairing. So fast a quench leaves more disorder than a real glass has, and the composition may really crystallise or unmix.", "cells": 6, "density": {"method": "The volume that VASP's r²SCAN+rVV10 gave after the learned potential's quench.", "known_error": "It was 4% from the measured density (root mean square) in 45 oxide glasses and dense films.", "g_per_cm3": 8.18}, "thermal_conductivity": {"method": "Calculated by the harmonic theory of Allen and Feldman, in r²SCAN+rVV10 without spin, by our plane-wave PAW DFT code. That relaxed each cell's atoms again at its volume, to 0.003 eV/Å, and found its force constants by perturbation theory, at 500 eV and Γ. They were interpolated to 4×4×4 wavevectors, with the long-ranged forces of the Born charges. A mode's diffusivity sums its couplings to the others by the heat flux, and we gave that sum's delta function a Gaussian's standard deviation of 1.2 to 1.3 meV, which is four spacings of the lower half of the modes. The modes have Bose–Einstein statistics, and the structure is frozen at every temperature. Anharmonicity, the long free paths of sound waves, any electrons' heat and a film's interfaces are left out.", "known_error": "It usually reads low, and it failed its check on films. For about 55 bulk oxide glasses at room temperature, it gave a median 0.8 of the measured value, and 0.65 to 1.1 for eight in ten. About a quarter of those were measured as diffusivities, which we multiplied by our own heat capacities. For 19 oxide and nitride films the median was 0.8 too, but that range was 0.5 to 1.6, and it predicted the changes between one laboratory's films no better than assuming none. In–Zn and In–Ga–Zn oxides read 0.45 to 0.75, and no oxide of Hf or Zr could be checked. Other temperatures are nearly unchecked, and the cold values can be much lower still, as Si₃N₄'s was at 100 K.", "numerical_tests": "In tests on three to fourteen oxide cells each, other k-points, a higher cutoff or HSE06 moved the value at 300 K by under 2%. Twice the atoms moved Al₂O₃'s by 2%, and SiO₂'s by −1 ± 8%. VASP's force constants, with our own sum, agreed within 3% in two cells.", "cautions": ["Some of these results are doubtful; see the notes after them."], "at_300_k_w_per_m_k": 0.825, "its_standard_error_over_the_cells": 0.01, "by_cell_at_300_k_w_per_m_k": {"1": 0.822, "2": 0.813, "3": 0.865, "4": 0.798, "5": 0.798, "6": 0.852}, "thermal_diffusivity_at_300_k_mm2_per_s": 0.325, "by_temperature_w_per_m_k": {"100 K": 0.383, "150 K": 0.54, "200 K": 0.664, "250 K": 0.757, "300 K": 0.825, "400 K": 0.912, "500 K": 0.961, "600 K": 0.991}, "notes_on_the_results": {"cautions": ["In cell 2, some interpolated modes away from Γ are imaginary, and are left out."]}}, "minimum_thermal_conductivity": {"method": "Cahill and Pohl's formula, for comparison, with the speeds of sound from Voigt's averages of VASP's r²SCAN+rVV10 elastic constants. For those a learned potential proposed how the ions follow a strain.", "known_error": "For about 75 oxides and nitrides, the value at 300 K was a median 1.0 times the measured one, and 0.7 to 1.6 for eight in ten. Such cells' Young's moduli average about a fifth under the measured ones, so the speeds are probably a tenth low.", "longitudinal_and_transverse_speeds_km_per_s": [5.14, 2.67], "at_300_k_w_per_m_k": 0.99, "at_high_temperature_w_per_m_k": 1.1}, "thermodynamics": {"method": "Our harmonic sums over the same r²SCAN+rVV10 modes of our DFT code, at constant volume.", "known_error": "They weren't checked against measurements. They leave out anharmonicity, expansion, the glass transition and the configurational entropy.", "heat_capacity_j_per_g_k": {"100 K": 0.123, "150 K": 0.187, "200 K": 0.239, "250 K": 0.279, "300 K": 0.31, "400 K": 0.35, "500 K": 0.373, "600 K": 0.388}, "vibrational_entropy_at_300_k_j_per_k_and_mole_of_atoms": 18.6, "zero_point_energy_mev_per_atom": 74.1}, "vibrations": {"method": "Our sums over the same harmonic r²SCAN+rVV10 modes and Allen–Feldman diffusivities of our DFT code, with the cells pooled. A participation ratio is 1 where all atoms share a mode's energy equally.", "known_error": "They weren't checked against measurements. In four cells of various glasses, VASP's wavenumbers agreed within about 5 cm⁻¹ (root mean square). So small a cell describes the lowest band poorly, and overstates a localised mode's participation ratio.", "columns": ["per cent of the modes", "their mean diffusivity in mm²/s", "per cent of the conductivity at 300 K", "their mean participation ratio at Γ", "per cent of the infrared intensity at Γ, by the Born charges of every cell"], "by_wavenumber_per_cm": {"0 to 100": [8.6, 0.545, 19.6, 0.2, 0.8], "100 to 200": [17.2, 0.339, 23.7, 0.26, 4.6], "200 to 300": [14.1, 0.276, 14.6, 0.37, 15.5], "300 to 400": [13.5, 0.304, 13.8, 0.37, 20.2], "400 to 500": [13.7, 0.3, 11.9, 0.35, 19.0], "500 to 600": [12.0, 0.273, 8.1, 0.32, 15.8], "600 to 700": [8.3, 0.294, 4.8, 0.28, 9.8], "700 to 800": [6.4, 0.249, 2.6, 0.21, 5.1], "800 to 900": [3.9, 0.152, 0.8, 0.1, 4.3], "900 to 1000": [1.4, 0.071, 0.1, 0.05, 2.5], "1000 to 1100": [0.8, 0.047, 0.0, 0.04, 2.1], "1100 to 1200": [0.1, 0.024, 0.0, 0.02, 0.2]}}, "dielectric_response": {"method": "Perturbation theory in r²SCAN+rVV10 by our DFT code, on a shifted 2×2×2 mesh, with the ions' part from the harmonic modes at Γ. One soft mode can dominate that part in a cell, so these are medians over every cell.", "known_error": "These weren't themselves checked against measurements. In 356 oxide cells both constants were a median 2% above those of a method in VASP, whose static constant erred by about 25% against measured oxides. That one was 1.6 to 1.8 times too high for five of nine films with much La or Zr, and only 0.4 to 0.6 of the four highest measured constants, those of Nb₂O₅, SrTa₂O₆, LaLuO₃ and a bismuth borate.", "electronic_dielectric_constant": 4.04, "static_dielectric_constant": 18.0, "mean_born_charges_e": {"Al": 3.04, "Hf": 4.92, "O": -2.34, "Si": 3.56}}, "run_times": ["r²SCAN+rVV10 relaxation, perturbation theory with a field and Allen–Feldman sums in our DFT code, 6 runs (96 to 104 atoms): 630 to 1,326 s each on 16 vCPUs (AMD EPYC)."]}